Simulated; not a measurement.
{"formula": "LaAuTe2", "space_group": "Pbcm", "property": "relaxed structure and formation energy", "method": {"name": "r²SCAN+rVV10", "program": "our DFT code", "known_error": "On compounds with a large volume per atom in our tests, it missed measured formation enthalpies by 0.06 eV per atom and volumes by 1.7% on average. Its competing phases and elements may have used any of our builds. Put on one zero, their energies agreed within 0.13 meV per atom in nine of ten, but about one magnetic run in fifty ended in another state."}, "notes": ["A learned potential took the relaxation's first steps, and DFT finished it. No distortion of lower symmetry was looked for, except any that an order of spins or orbitals brings, so the crystal may be unstable against one.", "The values with spin–orbit coupling rest on a further run, with no atom moved. All the others leave it out. In our tests on six compounds, our DFT code and VASP differed by 0.01 eV per atom on average in the coupling's effect on the formation energy.", "The hull is built from a list of measured and predicted phases of these elements, in the same method. Most of those were relaxed by a learned potential and then loosely by DFT, which in a few left the potential's cell as it was.", "In our tests the cohesive energies of 22 transition metals missed by 0.4 eV per atom on average, and a compound carries its elements' errors in proportion.", "A label such as Te1 counts that element's sites, in the structure's order.", "The formation energy is relative to double hcp La, fcc Au and trigonal Te.", "Our list of phases has no other structure of this formula, so none was compared.", "Without spin–orbit coupling, a narrow gap in r²SCAN+rVV10 of a compound of Sb, Te, Hg or Tl can be too wide as well as too narrow.", "With spin–orbit coupling a gap in r²SCAN+rVV10 is usually too narrow, so it needn't be nearer the real one than the gap without."], "values": {"formation_energy_eV_per_atom": -1.206, "energy_above_hull_meV_per_atom": 25, "cohesive_energy_eV_per_atom": 4.47, "band_gap_eV": 0.94, "gap_is_direct": false, "least_direct_gap_eV": 1.08, "density_g_per_cm3": 8.41, "volume_Å3_per_atom": 29.17, "magnetic_order": "none", "formation_energy_with_spin_orbit_eV_per_atom": -1.194, "band_gap_with_spin_orbit_eV": 0.75, "least_direct_gap_with_spin_orbit_eV": 0.91, "dimensions_of_bonding": 3, "is_polar": false, "nearest_neighbours_Å": {"Au–Te": 2.68, "La–Te": 3.24}, "neighbours": {"La": "7 Te (6 at 3.24 to 3.32 and 1 at 3.84 Å) and 2 Au at 3.45 Å [2 more Te at 4.42 Å]", "Au": "5 Te (2 at 2.68, 1 at 2.84 and 2 at 3.52 Å) and 2 La at 3.45 Å [distorted AuTe₃ trigonal plane; 1 more Te at 4.00 Å]", "Te1": "1 Au at 2.84 Å and 4 La (2 at 3.24 and 2 at 3.25 Å)", "Te2": "4 Au (2 at 2.68 and 2 at 3.52 Å, the nearest two 104° apart) and 3 La (1 at 3.28, 1 at 3.32 and 1 at 3.84 Å)"}, "lowest_mixture_of_other_formulas": [{"formula": "LaTe2", "space_group": "P4bm", "share_of_atoms": 0.75, "formation_energy_eV_per_atom": -1.642, "structure_is_from": "the Materials Project"}, {"formula": "Au", "share_of_atoms": 0.25}], "energy_above_that_mixture_meV_per_atom": 25}, "structure": {"cell": {"a": 6.837, "b": 8.085, "c": 8.445}, "sites": [["La", "4d", 0.1765, 0.0449, 0.25], ["Au", "4c", 0.4927, 0.25, 0], ["Te", "4c", 0.9083, 0.25, 0], ["Te", "4d", 0.3655, 0.4229, 0.25]], "relaxed_in": "r²SCAN+rVV10", "before_relaxation": {"source": "a calculated one from the Open Quantum Materials Database", "space_group": "Pbcm", "cell": {"a": 6.859, "b": 8.086, "c": 8.535}, "sites": [["La", "4d", 0.1778, 0.0425, 0.25], ["Au", "4c", 0.4973, 0.25, 0], ["Te", "4c", 0.9126, 0.25, 0], ["Te", "4d", 0.3635, 0.4218, 0.25]]}}, "notes_on_the_results": {"notes": ["Through its 7 Te, La shares faces with 2 La, edges with 2 La and 6 Au, and corners with 8 La and 4 Au. Through its 5 Te, Au shares edges with 6 La and 4 Au, and corners with 4 La and 4 Au (Au–Te–Au 141°).", "The relaxed crystal is itself among the listed phases, one from OQMD.", "No moments survive from a start with parallel spins.", "The band gap is indirect, from Γ to a point near k = (0, 0.02, 0.46). The least direct gap lies at Γ. Here k is in the reciprocal axes of the conventional cell."]}, "run_times": {"relaxation_and_ground_state": ["The learned potential PET-MAD, first guess at the structure, which DFT may not use (16 atoms): 12 s on 4 vCPUs (AMD EPYC).", "Our DFT code, r²SCAN+rVV10 single point, 2 runs (16 atoms): 17 s (3×3×3 k-mesh) and 42 s (24 k-points, spin-polarised) on 4 vCPUs (AMD EPYC).", "Our DFT code, r²SCAN+rVV10 single point (16 atoms, 96 k-points): 13 s on 16 vCPUs (AMD EPYC).", "Our DFT code, r²SCAN+rVV10 relaxation, 2 runs (16 atoms): 15 s (54 k-points, 4 steps) and 18 s (24 k-points, 7 steps) on 16 vCPUs (AMD EPYC).", "Our DFT code, r²SCAN+rVV10 single point with band energies, 5 runs (16 atoms, 24 k-points): from 9 s (bands at 15 k-points) to 20 s (bands at 57 k-points) on 16 vCPUs (AMD EPYC), summing to 64 s.", "Our DFT code, r²SCAN+rVV10 single point with band energies (16 atoms, 24 k-points, bands at 14 k-points): 27 s on 4 vCPUs (AMD EPYC).", "Our DFT code, r²SCAN+rVV10+SOC single point with band energies, 2 runs (16 atoms, 3×3×3 k-mesh): 25 s (with a search for the band edges over many further k-points) and 33 s (bands at 14 k-points) on 16 vCPUs (AMD EPYC).", "Together these used 51 vCPU-minutes."]}}